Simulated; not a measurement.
{"formula": "ScSI", "space_group": "Pmmn", "property": "cell", "units": {"volume": "Å³ per atom", "a": "Å", "b": "Å", "c": "Å"}, "notes": ["A calculated cell leaves out zero-point and thermal expansion, unless its method names them.", "The starting structure is a calculated one, made by putting other elements into a structure from the Materials Project or the Crystallography Open Database and relaxing it with the learned potential PET-OMat, with 6 atoms in the primitive cell.", "A method without structure_from relaxed the crystal itself. Its time sums all of its runs on this crystal, with any search of magnetic orders. A method with structure_from starts from that ground state, whose runs its time leaves out, and so does one with relaxed_again_from, which then relaxes the crystal by its own method. Runs on elements and free atoms, which many crystals share, are mostly left out too. Machines differ, so like runs' times can differ severalfold. K-points are counted before symmetry."], "caution": "Some of these results are doubtful; see the notes after them.", "calculated": {"the local density approximation": [{"method": "LDA", "program": "our DFT code", "values": {"volume": 27.37, "a": 3.81, "b": 4.995, "c": 8.63}, "vCPU_hours": 0.066, "longest_run": "Our DFT code, LDA relaxation (6 atoms, 36 k-points, 7 steps): 10 s on 4 vCPUs (Intel Xeon)"}], "GGAs": [{"method": "AM05", "program": "VASP 6.6.1", "caution": "Some of these results are doubtful; see the notes after them.", "values": {"volume": 44.77, "a": 3.874, "b": 5.056, "c": 13.716}, "notes_on_the_results": {"notes": ["Its layers, chains or molecules are all but unbound in this functional, so its volume probably depends on where the relaxation stopped."]}}, {"method": "BLYP", "program": "our DFT code", "caution": "Some of these results are doubtful; see the notes after them.", "values": {"volume": 52.44, "a": 4.011, "b": 5.152, "c": 15.226}, "vCPU_hours": 0.17, "longest_run": "Our DFT code, BLYP relaxation (6 atoms, 48 k-points, 26 steps): 55 s on 4 vCPUs (Intel Xeon)", "notes_on_the_results": {"notes": ["Its layers, chains or molecules are all but unbound in this functional, so its volume probably depends on where the relaxation stopped."]}}, {"method": "PBE", "program": "VASP 6.6.1", "values": {"volume": 33.6, "a": 3.924, "b": 5.099, "c": 10.075}}, {"method": "PBE", "program": "our DFT code", "values": {"volume": 33.57, "a": 3.924, "b": 5.099, "c": 10.067}, "vCPU_hours": 0.054, "longest_run": "Our DFT code, PBE relaxation (6 atoms, 180 k-points, 4 steps): 9 s on 4 vCPUs (AMD EPYC)"}, {"method": "PBEsol", "program": "our DFT code", "values": {"volume": 29.35, "a": 3.853, "b": 5.043, "c": 9.064}, "vCPU_hours": 0.061, "longest_run": "Our DFT code, PBEsol single point (6 atoms, 48 k-points, spin-polarised): 9 s on 4 vCPUs (Intel Xeon)"}, {"method": "PBEsol", "program": "VASP 6.6.1", "values": {"volume": 29.37, "a": 3.854, "b": 5.044, "c": 9.065}}, {"method": "revPBE", "program": "our DFT code", "caution": "Some of these results are doubtful; see the notes after them.", "values": {"volume": 40.64, "a": 3.966, "b": 5.138, "c": 11.964}, "vCPU_hours": 0.093, "longest_run": "Our DFT code, revPBE relaxation (6 atoms, 48 k-points, 12 steps): 19 s on 4 vCPUs (Intel Xeon)"}, {"method": "RPBE", "program": "our DFT code", "values": {"volume": 37.94, "a": 3.98, "b": 5.15, "c": 11.105}, "vCPU_hours": 0.069, "longest_run": "Our DFT code, RPBE single point with band energies (6 atoms, 40 k-points, bands at 84 k-points): 12 s on 4 vCPUs (Intel Xeon)"}], "GGAs with dispersion forces": [{"method": "BEEF-vdW", "program": "VASP 6.6.1", "values": {"volume": 32.29, "a": 3.954, "b": 5.103, "c": 9.601}}, {"method": "optB86b-vdW", "program": "VASP 6.6.1", "values": {"volume": 29.11, "a": 3.885, "b": 5.07, "c": 8.865}}, {"method": "optB88-vdW", "program": "VASP 6.6.1", "values": {"volume": 29.55, "a": 3.91, "b": 5.083, "c": 8.923}}, {"method": "PBE+D3", "program": "our DFT code", "values": {"volume": 28.58, "a": 3.867, "b": 5.056, "c": 8.772}, "vCPU_hours": 0.074, "longest_run": "Our DFT code, PBE+D3 relaxation (6 atoms, 210 k-points, 3 steps): 12 s on 4 vCPUs (Intel Xeon)"}, {"method": "rev-vdW-DF2", "program": "VASP 6.6.1", "values": {"volume": 29.19, "a": 3.89, "b": 5.07, "c": 8.882}}, {"method": "revPBE+D3", "program": "our DFT code", "caution": "Some of these results are doubtful; see the notes after them.", "values": {"volume": 27.71, "a": 3.852, "b": 5.052, "c": 8.545}, "vCPU_hours": 0.077, "longest_run": "Our DFT code, revPBE+D3 single point (6 atoms, 48 k-points, spin-polarised): 12 s on 4 vCPUs (Intel Xeon)"}, {"method": "rVV10", "program": "VASP 6.6.1", "caution": "Some of these results are doubtful; see the notes after them.", "values": {"volume": 29.69, "a": 3.935, "b": 5.105, "c": 8.868}}, {"method": "vdW-DF-cx", "program": "VASP 6.6.1", "values": {"volume": 28.82, "a": 3.867, "b": 5.06, "c": 8.837}}, {"method": "vdW-DF2", "program": "VASP 6.6.1", "values": {"volume": 32.13, "a": 4.02, "b": 5.154, "c": 9.304}}, {"method": "vdW-DF3-opt2", "program": "VASP 6.6.1", "values": {"volume": 28.84, "a": 3.881, "b": 5.062, "c": 8.81}}], "meta-GGAs": [{"method": "LAK", "program": "VASP 6.6.1", "values": {"volume": 31.18, "a": 3.971, "b": 5.101, "c": 9.237}}, {"method": "MS2", "program": "VASP 6.6.1", "values": {"volume": 31.57, "a": 3.915, "b": 5.085, "c": 9.517}}, {"method": "revTPSS", "program": "VASP 6.6.1", "values": {"volume": 36.61, "a": 3.901, "b": 5.099, "c": 11.04}}, {"method": "r²SCAN", "program": "our DFT code", "values": {"volume": 31.14, "a": 3.922, "b": 5.081, "c": 9.377}, "vCPU_hours": 0.083, "longest_run": "Our DFT code, r²SCAN relaxation (6 atoms, 210 k-points, 4 steps): 19 s on 4 vCPUs (Intel Xeon)"}, {"method": "r²SCAN", "program": "VASP 6.6.1", "values": {"volume": 31.09, "a": 3.922, "b": 5.079, "c": 9.366}}, {"method": "r²SCAN", "program": "ABINIT 10.8.3", "values": {"volume": 31.1, "a": 3.924, "b": 5.083, "c": 9.357}}, {"method": "r²SCAN+D3", "program": "our DFT code", "values": {"volume": 29.52, "a": 3.899, "b": 5.065, "c": 8.969}, "vCPU_hours": 0.078, "longest_run": "Our DFT code, r²SCAN+D3 relaxation (6 atoms, 48 k-points, 7 steps): 15 s on 4 vCPUs (Intel Xeon)"}, {"method": "r²SCAN+D4", "program": "our DFT code", "values": {"volume": 29.96, "a": 3.907, "b": 5.068, "c": 9.078}, "vCPU_hours": 0.06, "longest_run": "Our DFT code, r²SCAN+D4 relaxation (6 atoms, 210 k-points, 4 steps): 10 s on 4 vCPUs (AMD EPYC)"}, {"method": "r²SCAN+rVV10", "program": "our DFT code", "values": {"volume": 29.47, "a": 3.901, "b": 5.07, "c": 8.939}, "vCPU_hours": 0.12, "longest_run": "Our DFT code, r²SCAN+rVV10 relaxation (6 atoms, 48 k-points, 7 steps): 21 s on 4 vCPUs (AMD EPYC)"}, {"method": "SCAN", "program": "VASP 6.6.1", "values": {"volume": 30.7, "a": 3.915, "b": 5.072, "c": 9.276}}], "hybrid functionals": [{"method": "B3LYP", "program": "our DFT code", "caution": "Some of these results are doubtful; see the notes after them.", "values": {"volume": 48.78, "a": 3.983, "b": 5.116, "c": 14.363}, "vCPU_hours": 0.84, "longest_run": "Our DFT code, B3LYP relaxation (6 atoms, 24 k-points, 20 steps): 1.9 min on 16 vCPUs (Intel Xeon)", "notes_on_the_results": {"notes": ["Its layers, chains or molecules are all but unbound in this functional, so its volume probably depends on where the relaxation stopped."]}}, {"method": "HSE06", "program": "our DFT code", "values": {"volume": 32.82, "a": 3.915, "b": 5.076, "c": 9.911}, "vCPU_hours": 0.44, "longest_run": "Our DFT code, HSE06 single point with band energies (6 atoms, 64 k-points, bands at 2 k-points): 49 s on 16 vCPUs (Intel Xeon)"}, {"method": "HSE06", "program": "VASP 6.6.1", "values": {"volume": 32.79, "a": 3.915, "b": 5.066, "c": 9.919}}, {"method": "HSE06+D3", "program": "our DFT code", "caution": "Some of these results are doubtful; see the notes after them.", "values": {"volume": 27.8, "a": 3.852, "b": 5.031, "c": 8.608}, "vCPU_hours": 0.32, "longest_run": "Our DFT code, HSE06+D3 relaxation (6 atoms, 32 k-points, 6 steps): 25 s on 16 vCPUs (AMD EPYC)"}, {"method": "HSEsol", "program": "our DFT code", "values": {"volume": 29.86, "a": 3.869, "b": 5.038, "c": 9.192}, "vCPU_hours": 0.75, "longest_run": "Our DFT code, HSEsol relaxation (6 atoms, 24 k-points, 8 steps): 1.9 min on 16 vCPUs (AMD EPYC)"}, {"method": "PBE0", "program": "our DFT code", "values": {"volume": 32.93, "a": 3.914, "b": 5.075, "c": 9.949}, "vCPU_hours": 0.44, "longest_run": "Our DFT code, PBE0 single point with band energies (6 atoms, 64 k-points, bands at 2 k-points): 53 s on 16 vCPUs (Intel Xeon)"}, {"method": "r²SCAN0", "program": "our DFT code", "values": {"volume": 31.02, "a": 3.916, "b": 5.068, "c": 9.379}, "vCPU_hours": 0.28, "longest_run": "Our DFT code, r²SCAN0 single point with band energies (6 atoms, 64 k-points, bands at 4 k-points): 26 s on 16 vCPUs (Intel Xeon)"}, {"method": "r²SCANh", "program": "our DFT code", "values": {"volume": 31.09, "a": 3.92, "b": 5.074, "c": 9.377}, "vCPU_hours": 0.32, "longest_run": "Our DFT code, r²SCANh relaxation (6 atoms, 24 k-points, 5 steps): 32 s on 16 vCPUs (Intel Xeon)"}]}, "without_a_value": [{"methods": ["r²SCAN-L in VASP"], "why": "Our set-up doesn't run it."}, {"methods": ["OFR2 in VASP"], "why": "Our set-up doesn't run it."}], "notes_on_the_results": {"notes_on_several_methods": [{"methods": ["AM05", "BLYP", "revPBE", "revPBE+D3", "rVV10", "B3LYP", "HSE06+D3"], "note": "Its relaxation moved far from the starting structure, so its bonding may differ from the real crystal's."}]}}